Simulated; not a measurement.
{"formula": "CaMg5S6", "space_group": "C2/m", "property": "band gap's change with temperature", "method": {"name": "the non-adiabatic theory of Allen, Heine and Cardona, with r²SCAN's electrons and harmonic phonons from displaced atoms in a supercell, and a learned potential's thermal expansion", "program": "VASP 6.6.1, with our DFT code for the Born charges, the electronic permittivity and the expansion's effect on the gap; UPET 0.3.1 for the learned potentials; phonopy 4.13.0 to test the phonons; and our own scripts for the force constants, the longest polar waves, Fröhlich's estimate and the expansion", "known_error": "In our tests on tetrahedral group IV, III–V and II–VI semiconductors, 12 slopes near 300 K were typically 12% off measurement, mostly too gentle, and 15 zero-point shifts 40% off (most against the values in Miglio et al., arXiv:2011.12765), mostly too large in size, but other crystals may err far more: in LiH the method missed nearly all of the gap's measured fall from 0 to 300 K."}, "notes": ["Each shift, and each change of the cell, is from the static crystal, whose atoms are at rest. A band edge's shift is positive upward in energy. The edges' wave vectors are the ground state's, and a real or warm crystal may order its valleys otherwise. Excitons, spin–orbit coupling and the phonons' anharmonicity are left out.", "The thermal expansion is by the quasi-harmonic approximation to first order, in the learned potential PET-OMAD, on a structure that the potential relaxed and DFT didn't. Its strains are put on the cell that is given, and DFT gives their effect on the gap.", "Such potentials' expansions are typically 10 to 20% off measurement, and sometimes far more, and they often err on which axis expands more.", "The phonons were calculated in one supercell, of 96 atoms and with one wave vector for its electrons, and interpolated to a mesh of 12×12×12, with a correction for longer polar waves.", "A broadening of the levels by 20 meV leaves the polar phonons' part of the slope unsure by about 20%, and usually too steep.", "Fröhlich's binding, αħω, is what the field of the polar phonons alone would give a carrier at its band edge, and is only for comparison. Its mass is the square of the mean of √m over directions and over the edge's bands, a polar phonon's energy from the edge.", "A band edge's k is in the reciprocal vectors of the cell that is given.", "The gap at 300 K is the ground state's gap plus the shift, so it has that gap's error.", "The remaining notes are on the crystal's structure and ground state.", "The gap in r²SCAN is typically 20 to 30% too narrow, by our tests."], "caution": "Some of these results are doubtful; see the notes after them.", "structure": {"cell": {"a": 6.482, "b": 11.235, "c": 6.477, "beta": 109.46}, "sites": [["Ca", "2a", 0, 0, 0], ["Mg", "2d", 0, 0.5, 0.5], ["Mg", "4g", 0, 0.3324, 0], ["Mg", "4h", 0, 0.1666, 0.5], ["S", "4i", 0.2592, 0, 0.7395], ["S", "8j", 0.2408, 0.3267, 0.7446]], "relaxed_in": "r²SCAN", "starting_structure": "a calculated one from the Alexandria database"}, "values": {"slope_at_300_K_meV_per_K": -0.63, "zero_point_shift_meV": -227, "shift_at_300_K_meV": -330, "change_from_0_to_300_K_meV": -103, "band_gap_at_300_K_in_r²SCAN_eV": 3.45, "by_vibrations_at_a_fixed_lattice": {"slope_at_300_K_meV_per_K": -0.46, "zero_point_shift_meV": -200, "shift_at_300_K_meV": -270}, "by_thermal_expansion": {"slope_at_300_K_meV_per_K": -0.17, "zero_point_shift_meV": -27, "shift_at_300_K_meV": -59}, "valence_edge_at_a_fixed_lattice": {"at": "Γ", "slope_at_300_K_meV_per_K": 0.28, "zero_point_shift_meV": 122, "shift_at_300_K_meV": 166}, "conduction_edge_at_a_fixed_lattice": {"at": "the zone-boundary point k = (0.5, 0.5, −0.5)", "slope_at_300_K_meV_per_K": -0.18, "zero_point_shift_meV": -78, "shift_at_300_K_meV": -105}, "frohlich_coupling": {"hole": 2.5, "electron": 1.6}, "frohlich_binding_meV": {"hole": 116, "electron": 75}, "frohlich_mass_m_e": {"hole": 1.1, "electron": 0.45}, "mean_electronic_permittivity": 4.9, "mean_static_permittivity": 15.5, "mean_polar_phonon_meV": 47, "mean_phonon_meV": 27, "rms_displacement_along_one_axis_pm": {"Mg": {"0 K": 6.0, "300 K": 9.9}, "S": {"0 K": 5.1, "300 K": 8.3}, "Ca": {"0 K": 4.9, "300 K": 8.5}}, "volume_change_in_a_learned_potential_percent": {"0 K": 1.08, "300 K": 2.34}, "axes_change_at_300_K_in_a_learned_potential_percent": {"a": 0.82, "b": 0.86, "c": 0.69}}, "ground_state": {"method": "r²SCAN", "program": "our DFT code", "energy_above_hull_meV_per_atom": 22, "band_gap_eV": 3.78, "magnetic_order": "none"}, "notes_on_the_results": {"notes": ["A second learned potential, PET-MAD, gives its own expansion, likewise of a structure that it relaxed, which moves the gap by −17 meV at 0 K and −36 meV at 300 K, with a slope of −0.100 meV/K.", "Halving that mesh moves the shifts at 0 and 300 K by 31 and 14 meV, and the slope by 0.12 meV/K, so they are rough.", "In VASP's runs for the vibrations, the gap between the wave vectors of the ground state's edges is 3.75 eV before any shift."]}, "run_times": {"this_property": ["Our DFT code, r²SCAN single point, 8 runs (12 atoms): from 6 s (36 k-points) to 17 s (192 k-points) on 4 vCPUs (AMD EPYC), summing to 1.8 min.", "Our DFT code, r²SCAN DFPT permittivity and Born charges with their ground state (12 atoms, 36 k-points, further k-points of its own for the field's response): 19 s on 16 vCPUs (AMD EPYC).", "The learned potential PET-OMAD, relaxation, and quasi-harmonic phonons in supercells (12-atom unit cell): 2.7 min on 4 vCPUs (AMD EPYC).", "Our DFT code, r²SCAN single point with band energies, 9 runs (12 atoms, 36 k-points): from 7 s (bands at 15 k-points) to 16 s (bands at 59 k-points) on 4 vCPUs (AMD EPYC), summing to 1.9 min.", "The learned potential PET-MAD, relaxation, and quasi-harmonic phonons in supercells (12-atom unit cell): 3.3 min on 4 vCPUs (AMD EPYC)."]}}